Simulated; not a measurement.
{"formula": "Sc6BBi2", "space_group": "Fm-3m", "property": "a calculation that gave no result", "of": {"calculation": "magnetocrystalline anisotropy", "settings": {"functional": "r2SCAN", "self-consistent": false}}, "method": {"name": "magnetocrystalline anisotropy, for the crystal as relaxed in r²SCAN", "program": "dft"}, "notes": ["The remaining notes are on the crystal's structure and ground state.", "r²SCAN can give a metal moments that are too large, or that the real one lacks, and can choose the wrong order."], "structure": {"cell": {"a": 9.262}, "sites": [["Sc", "24e", 0.2516, 0, 0], ["B", "4a", 0, 0, 0], ["Bi", "8c", 0.25, 0.25, 0.25]], "relaxed_in": "r²SCAN", "starting_structure": "a calculated one from the Alexandria database"}, "ground_state": {"method": "r²SCAN", "program": "dft", "energy_above_hull_meV_per_atom": 76, "magnetic_order": "ferromagnetic"}, "notes_on_the_results": {"notes": ["No orbital moments are given, since the spins' response to spin–orbit coupling could not be solved. By its cubic symmetry the crystal has no anisotropy of second order."]}, "run_times": {"this_calculation": ["r²SCAN single point with force-theorem magnetic anisotropy, stopped by an error (9 atoms, 6×6×6 k-mesh, spin-polarised): 20 s on 16 vCPUs (Intel Xeon)."]}}